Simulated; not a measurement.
{"formula": "SbSiTe3", "space_group": "R-3", "property": "refractive index and optical absorption", "method": {"name": "r²SCAN+rVV10 by independent particles, moved to HSE06's gap, without excitons, local fields, phonons or spin–orbit coupling", "program": "dft", "known_error": "In our tests on 54 crystals with direct gaps over 1.2 eV, it missed the refractive index measured below the gap by 3% on average, while Abbe numbers were about a quarter too high, and absorption near the edge was often only half the measured."}, "notes": ["Local fields would lower the index and the absorption most for light polarised perpendicular to its layers. In our tests on four layered semiconductors, that index less the one within the layers was 0.2 to 0.6 too high, so a large birefringence may be half the real one, and a small one many times too small or of the wrong sign. If p, d or f levels of Sb and Te form a band edge, spin–orbit coupling mixes them, which can brighten a weak or forbidden transition, though not one that parity forbids, and can shrink the spread between polarisations.", "Coordinates of k are in the reciprocal axes of the conventional cell.", "The remaining notes are on the crystal's structure and ground state.", "Without spin–orbit coupling, a narrow gap in r²SCAN+rVV10 of a compound of Sb, Te, Hg or Tl can be too wide as well as too narrow.", "With spin–orbit coupling a gap in r²SCAN+rVV10 is usually too narrow, so it needn't be nearer the real one than the gap without."], "caution": "Some of these results are doubtful; see the notes after them.", "values": {"refractive_index_at_long_wavelengths": 4.06, "electronic_permittivity": 16.5, "refractive_index_at_589_nm": 4.64, "refractive_index_at_589_nm_by_polarisation": {"across c": 4.59, "along c": 4.79}, "birefringence_at_long_wavelengths": 0.408, "birefringence_at_589_nm": 0.196, "abbe_number": null, "onset_of_direct_absorption_at_1_per_μm_eV": 1.19, "onset_above_band_gap_eV": 0.27, "onset_of_direct_absorption_at_10_per_μm_eV": 1.52, "direct_absorption_at_589_nm_per_μm": 38, "efficiency_of_an_ideal_solar_cell_0.5_μm_thick_by_direct_absorption_percent": 25.1}, "structure": {"cell": {"a": 7.204, "c": 21.635}, "sites": [["Sb", "6c", 0, 0, 0.1665], ["Si", "6c", 0, 0, 0.4468], ["Te", "18f", -0.0002, 0.3321, 0.5904]], "relaxed_in": "r²SCAN+rVV10", "starting_structure": "a calculated one from the Open Quantum Materials Database"}, "ground_state": {"method": "r²SCAN+rVV10", "program": "dft", "energy_above_hull_meV_per_atom": 0, "magnetic_order": "none"}, "notes_on_the_results": {"notes": ["Every transition is moved up by 0.21 eV, which makes the least direct gap 0.93 eV, as in HSE06. That is also its band gap, to within 0.02 eV.", "The transition across r²SCAN+rVV10's least direct gap, at the zone-boundary point k = (0, 0, 1.5), is weak: its Kane energy 2|p|²/m is 0.87 eV, as a mean over polarisations (0.00 across c and 2.6 along c). The first transition at that point whose mean Kane energy is 1 eV or more lies 0.56 eV higher.", "Some polarisation reaches 1 per μm at 1.03 eV, and at 1.23 eV all of them do, a spread of 0.21 eV. By axis, it is first reached at 1.23 eV across c and 1.03 eV along c.", "Up to 8 eV, the mean ε₂, smoothed, has a peak of 29 at 2.9 eV.", "Light of 589 nm lies above the direct gap, so the index there is the real part of a complex one, which we haven't tested and which can change fast with the wavelength. The mean index doesn't rise from 656 nm to 486, where it is 5.40 and 4.68, so it has no Abbe number.", "Sunlight (AM1.5G) offers 52.0 mA/cm² above the band gap of 0.92 eV, of which a film 500 nm thick on a mirror, with no reflection at its front, absorbs 43.1. With only the radiative loss of a perfect absorber with that gap, a film's efficiency would be 25.1%.", "Spin–orbit coupling, which is left out, narrows the least direct gap by 0.26 eV, and may move the onsets by as much.", "The onsets share the error of HSE06's gap. In our tests on 27 semiconductors to which it gave under 1 eV, HSE06 missed the measured gap by 0.2 eV on average."]}, "run_times": {"this_property": ["HSE06 single point with band energies (10 atoms, 4×4×4 k-mesh, bands at 2 k-points): 67 s on 16 vCPUs (AMD EPYC).", "r²SCAN+rVV10 single point with independent-particle optics, 2 runs (10 atoms, 100 k-points): 28 s (1 k-point for the optics, 17 empty bands) and 7.2 min (57 empty bands) on 4 vCPUs (AMD EPYC).", "Together these used 48 vCPU-minutes."]}}